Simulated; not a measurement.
{"formula": "Li3ZrV2S6", "space_group": "C2/m", "property": "magnetic ground state among collinear orders", "method": {"name": "r²SCAN", "program": "dft", "known_error": "On insulators without a U in our tests, it told rightly whether a magnet has a net moment or is an antiferromagnet in 124 of 135, missed measured ordered moments by 0.4 μB on average, and gave an order to 9 of 22 that really have none. Its competing phases and elements may have used any of our builds. Put on one zero, their energies agreed within 0.13 meV per atom in nine of ten, but about one magnetic run in fifty ended in another state."}, "notes": ["The moments are spins alone, and a site's is that within a sphere whose radius is about 0.4 of its atom's shortest bond."], "caution": "Some of these results are doubtful; see the notes after them.", "structure": {"cell": {"a": 6.211, "b": 10.597, "c": 6.459, "beta": 108.77}, "sites": [["Li", "2a", 0, 0, 0], ["Li", "4g", 0, 0.3293, 0], ["Zr", "2d", 0, 0.5, 0.5], ["V", "4h", 0, 0.1569, 0.5], ["S", "4i", 0.2413, 0, 0.7437], ["S", "8j", 0.2534, 0.1723, 0.2669]], "relaxed_in": "r²SCAN", "starting_structure": "a calculated one from the Alexandria database"}, "values": {"magnetic_order": "antiferromagnetic", "kind_of_order_is_decided_in_this_method": true, "net_moment_μB_per_formula_unit": 0.0, "site_moments_μB": {"V": [1.98, -1.98]}, "list_of_orders": [{"order": "the ground state's order (spins opposed in none of the V–V pairs at 3.32 Å, half at 3.70 Å and none at 6.45 Å)", "energy_meV_per_magnetic_atom": -19.1}, {"order": "spins opposed in none of the V–V pairs at 3.32 Å, half at 3.70 Å and all at 6.45 Å", "energy_meV_per_magnetic_atom": -18.3}, {"order": "spins opposed in none of the V–V pairs at 3.32 Å, all at 3.70 Å and all at 6.45 Å", "energy_meV_per_magnetic_atom": -8.1}, {"order": "spins opposed in none of the V–V pairs at 3.32 Å, all at 3.70 Å and none at 6.45 Å", "energy_meV_per_magnetic_atom": -6.2}, {"order": "parallel spins", "energy_meV_per_magnetic_atom": 0}, {"order": "spins opposed in all of the V–V pairs at 3.32 Å, none at 3.70 Å and none at 6.45 Å", "energy_meV_per_magnetic_atom": 55}]}, "ground_state": {"method": "r²SCAN", "program": "dft", "energy_above_hull_meV_per_atom": 0}, "notes_on_the_results": {"notes": ["By their coarse meshes of k-points, the list's energies can be several meV off.", "Spins are parallel out to 3.32 Å, and opposed in half of the V–V pairs at 3.68 Å. The spins form (110) layers 1.6 to 3.5 Å apart, two up and two down.", "This is the lowest state found from 13 collinear starts. The list's distances and energies, per V, are from rougher runs with fewer k-points, on the structure relaxed from parallel spins. With the two compared states relaxed and with the full k-points, this state lies 22 meV per V below parallel spins. The list leaves out further states, from −2.6 up. In the list, the state at +55 is a metal.", "In its magnetic order, a distortion strains the crystal by up to 0.2% and shifts atoms by up to 0.02 Å, which is averaged out in the structure that is given.", "Without a U, the gap in r²SCAN of a compound with moments on an open d shell can be several times too narrow."]}}